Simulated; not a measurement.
{"material": "amorphous Si oxynitride with 5% N", "nominal_atomic_percent": {"N": 3.31, "O": 62.81, "Si": 33.88}, "how_its_cells_were_made": "The learned potential PET-MAD-S 1.6 cooled 6 melts of about 100 atoms (starting temperature 4500 K) at 99 K/ps, with its pressure corrected to DFT's, to 45% of their starting temperature, and then to 300 K in a few ps. VASP, in r²SCAN+rVV10 without spin, then relaxed each glass's atoms and volume at 0 K. Springs kept the hot anions from pairing. So fast a quench leaves more disorder than a real glass has, and the composition may really crystallise or unmix.", "cells": 6, "density": {"method": "The volume that VASP's r²SCAN+rVV10 gave after the learned potential's quench.", "known_error": "It was 4% from the measured density (root mean square) in 45 oxide glasses and dense films.", "caution": "Some of these results are doubtful; see the notes after them.", "g_per_cm3": 2.29, "notes_on_the_results": {"caution": ["In cells 2 and 6, 8.9 to 12% of the volume lies over 2.2 Å from any atom, where another cell of this glass has 2%. Such holes can put the density, the conductivity and the dielectric constants far under a dense film's."]}}, "thermal_conductivity": {"method": "Calculated by the harmonic theory of Allen and Feldman, in r²SCAN+rVV10 without spin, by our plane-wave PAW DFT code. That relaxed each cell's atoms again at its volume, to 0.003 eV/Å, and found its force constants by perturbation theory, at 500 eV and Γ. They were interpolated to 4×4×4 wavevectors, with the long-ranged forces of the Born charges. A mode's diffusivity sums its couplings to the others by the heat flux, and we gave that sum's delta function a Gaussian's standard deviation of 1.5 to 1.6 meV, which is four spacings of the lower half of the modes. The modes have Bose–Einstein statistics, and the structure is frozen at every temperature. Anharmonicity, the long free paths of sound waves, any electrons' heat and a film's interfaces are left out.", "known_error": "It usually reads low, and it failed its check on films. For about 55 bulk oxide glasses at room temperature, it gave a median 0.8 of the measured value, and 0.65 to 1.1 for eight in ten. About a quarter of those were measured as diffusivities, which we multiplied by our own heat capacities. For 19 oxide and nitride films the median was 0.8 too, but that range was 0.5 to 1.6, and it predicted the changes between one laboratory's films no better than assuming none. In–Zn and In–Ga–Zn oxides read 0.45 to 0.75, and no oxide of Hf or Zr could be checked. Other temperatures are nearly unchecked, and the cold values can be much lower still, as Si₃N₄'s was at 100 K.", "numerical_tests": "In tests on three to fourteen oxide cells each, other k-points, a higher cutoff or HSE06 moved the value at 300 K by under 2%. Twice the atoms moved Al₂O₃'s by 2%, and SiO₂'s by −1 ± 8%. VASP's force constants, with our own sum, agreed within 3% in two cells.", "at_300_k_w_per_m_k": 0.957, "its_standard_error_over_the_cells": 0.03, "by_cell_at_300_k_w_per_m_k": {"1": 0.922, "2": 0.949, "3": 1.01, "4": 1.04, "5": 0.971, "6": 0.843}, "thermal_diffusivity_at_300_k_mm2_per_s": 0.575, "by_temperature_w_per_m_k": {"100 K": 0.456, "150 K": 0.647, "200 K": 0.783, "250 K": 0.882, "300 K": 0.957, "400 K": 1.06, "500 K": 1.12, "600 K": 1.17}}, "minimum_thermal_conductivity": {"method": "Cahill and Pohl's formula, for comparison, with the speeds of sound from Voigt's averages of VASP's r²SCAN+rVV10 elastic constants. For those a learned potential proposed how the ions follow a strain.", "known_error": "For about 75 oxides and nitrides, the value at 300 K was a median 1.0 times the measured one, and 0.7 to 1.6 for eight in ten. Such cells' Young's moduli average about a fifth under the measured ones, so the speeds are probably a tenth low.", "longitudinal_and_transverse_speeds_km_per_s": [6.24, 3.77], "at_300_k_w_per_m_k": 1.1, "at_high_temperature_w_per_m_k": 1.3}, "thermodynamics": {"method": "Our harmonic sums over the same r²SCAN+rVV10 modes of our DFT code, at constant volume.", "known_error": "They weren't checked against measurements. They leave out anharmonicity, expansion, the glass transition and the configurational entropy.", "heat_capacity_j_per_g_k": {"100 K": 0.246, "150 K": 0.396, "200 K": 0.525, "250 K": 0.634, "300 K": 0.727, "400 K": 0.87, "500 K": 0.968, "600 K": 1.04}, "vibrational_entropy_at_300_k_j_per_k_and_mole_of_atoms": 13.4, "zero_point_energy_mev_per_atom": 106.0}, "vibrations": {"method": "Our sums over the same harmonic r²SCAN+rVV10 modes and Allen–Feldman diffusivities of our DFT code, with the cells pooled. A participation ratio is 1 where all atoms share a mode's energy equally.", "known_error": "They weren't checked against measurements. In four cells of various glasses, VASP's wavenumbers agreed within about 5 cm⁻¹ (root mean square). So small a cell describes the lowest band poorly, and overstates a localised mode's participation ratio.", "columns": ["per cent of the modes", "their mean diffusivity in mm²/s", "per cent of the conductivity at 300 K", "their mean participation ratio at Γ", "per cent of the infrared intensity at Γ, by the Born charges of every cell"], "by_wavenumber_per_cm": {"0 to 100": [5.2, 1.064, 16.2, 0.5, 0.0], "100 to 200": [10.6, 0.873, 26.4, 0.53, 0.1], "200 to 300": [11.6, 0.667, 20.6, 0.5, 0.7], "300 to 400": [13.7, 0.514, 16.7, 0.5, 3.5], "400 to 500": [12.0, 0.366, 9.1, 0.47, 10.7], "500 to 600": [5.3, 0.287, 2.6, 0.41, 2.7], "600 to 700": [5.0, 0.386, 2.7, 0.36, 2.3], "700 to 800": [6.6, 0.354, 2.6, 0.34, 4.4], "800 to 900": [8.1, 0.197, 1.4, 0.26, 8.6], "900 to 1000": [3.9, 0.062, 0.2, 0.09, 14.9], "1000 to 1100": [8.3, 0.168, 0.7, 0.21, 37.6], "1100 to 1200": [6.9, 0.265, 0.7, 0.23, 10.2], "1200 to 1300": [2.5, 0.212, 0.2, 0.09, 3.7], "1300 to 1400": [0.2, 0.03, 0.0, 0.02, 0.6]}}, "dielectric_response": {"method": "Perturbation theory in r²SCAN+rVV10 by our DFT code, on a shifted 2×2×2 mesh, with the ions' part from the harmonic modes at Γ. One soft mode can dominate that part in a cell, so these are medians over every cell.", "known_error": "These weren't themselves checked against measurements. In 356 oxide cells both constants were a median 2% above those of a method in VASP, whose static constant erred by about 25% against measured oxides. That one was 1.6 to 1.8 times too high for five of nine films with much La or Zr, and only 0.4 to 0.6 of the four highest measured constants, those of Nb₂O₅, SrTa₂O₆, LaLuO₃ and a bismuth borate.", "electronic_dielectric_constant": 2.2, "static_dielectric_constant": 3.93, "mean_born_charges_e": {"N": -1.9, "O": -1.62, "Si": 3.19}}, "run_times": ["r²SCAN+rVV10 relaxation, perturbation theory with a field and Allen–Feldman sums in our DFT code, 6 runs (98 to 103 atoms): 368 to 848 s each on 16 vCPUs (AMD EPYC)."]}